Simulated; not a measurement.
{"formula": "Ba5Ga2Bi5", "space_group": "C2/m", "property": "plasma frequency and Fermi velocity", "method": {"name": "r²SCAN+rVV10", "program": "The DFT code and BoltzTraP2 26.3.1", "known_error": "In our tests on 28 metals, its plasma frequencies missed the measured ones by 13% in the median and were mostly too high, most of all in the magnets Fe and FeSn, at 1.7 and 2.6 times the measured."}, "notes": ["BoltzTraP2 interpolated the bands from 357 irreducible k-points. The sums over the Fermi surface are at 300 K, without spin–orbit coupling. The plasma frequency is Drude's, unscreened. All electrons are taken to have one mean free path λ, which isn't calculated. Correlations that make electrons heavier are left out."], "structure": {"cell": {"a": 17.695, "b": 4.754, "c": 13.146, "beta": 126.54}, "sites": [["Ba", "2a", 0, 0, 0], ["Ba", "4i", 0.3139, 0, 0.423], ["Ba", "4i", 0.3709, 0, 0.1876], ["Ga", "4i", 0.3474, 0, 0.6973], ["Bi", "2c", 0, 0, 0.5], ["Bi", "4i", 0.0575, 0, 0.3046], ["Bi", "4i", 0.3093, 0, 0.8738]], "relaxed_in": "r²SCAN+rVV10", "starting_structure": "a calculated one from the Alexandria database"}, "values": {"plasma_frequency_eV": 1.48, "rms_fermi_velocity_1e5_m_per_s": 2.54, "resistivity_times_mean_free_path_1e-16_ohm_m2": 61.2, "lowest_plasma_frequency_eV": 1.2, "highest_plasma_frequency_eV": 1.79, "resistivity_times_mean_free_path_along_best_axis_1e-16_ohm_m2": 41.3, "resistivity_times_mean_free_path_along_worst_axis_1e-16_ohm_m2": 94.0}, "ground_state": {"method": "r²SCAN+rVV10", "program": "dft", "energy_above_hull_meV_per_atom": 71, "magnetic_order": "none"}, "notes_on_the_results": {"notes": ["The plasma frequency is 1.79 eV at 18° from [101], 1.40 along b and 1.20 at 2° from [10−1], with a root mean square of 1.48. On their own k-mesh, these sums have 0.48 states per eV and atom at the Fermi level.", "The resistivity times λ is 41.3 × 10⁻¹⁶ Ω m² at 16° from [101], 70.6 along b and 94.0 at 4° from [10−1], with a harmonic mean of 61.2."]}, "run_times": {"this_property": ["r²SCAN+rVV10 single point with band energies, 5 runs (12 atoms, 108 k-points): from 15 s (bands at 55 k-points) to 40 s (bands at 320 k-points) on 16 vCPUs (AMD EPYC), summing to 2.4 min.", "BoltzTraP2, band interpolation and Boltzmann transport, 3 runs (12 atoms, 6 bands): from 2 s (357 irreducible k-points) to 3 s (137 irreducible k-points) on 4 vCPUs (Intel Xeon), summing to 8 s.", "Together these used 39 vCPU-minutes."]}}